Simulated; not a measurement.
{"formula": "Co2Cu", "space_group": "P-3m1", "property": "magnetic ground state among collinear orders", "method": {"name": "r²SCAN", "program": "dft", "known_error": "On metals of V to Ni other than oxides and halides in our tests, it told rightly whether a magnet has a net moment or is an antiferromagnet in 82 of 96, made strong magnets' net moments 14% too large on average, and gave moments to 13 of 22 that have no magnetic order. Its competing phases and elements may have used any of our builds. Put on one zero, their energies agreed within 0.13 meV per atom in nine of ten, but about one magnetic run in fifty ended in another state."}, "notes": ["The moments are spins alone, and a site's is that within a sphere whose radius is about 0.4 of its atom's shortest bond.", "Moments that are too large can reverse the polarisation's sign, as they do in iron.", "r²SCAN puts the magnetic metals Cr, Fe and Co too low in energy beside many of their compounds, so one that has been made can seem unstable, most of all where that element is among its competing phases.", "In our tests r²SCAN made most magnetic metals' net moments too large, a few by over half. A weak moment can be several times too large, and even a large one may not be real."], "caution": "Some of these results are doubtful; see the notes after them.", "structure": {"cell": {"a": 2.482, "c": 6.177}, "sites": [["Co", "2d", "1/3", "2/3", 0.3419], ["Cu", "1a", 0, 0, 0]], "relaxed_in": "r²SCAN", "starting_structure": "a calculated one from the Alexandria database"}, "values": {"magnetic_order": "ferromagnetic", "kind_of_order_is_decided_in_this_method": true, "net_moment_μB_per_formula_unit": 3.56, "magnetisation_T": 1.26, "site_moments_μB": {"Co": 1.9}, "spin_polarisation_at_fermi_level_percent": -47, "list_of_orders": [{"order": "parallel spins", "energy_meV_per_magnetic_atom": 0}, {"order": "spins opposed in none of the Co–Co pairs at 2.42 Å, none at 3.47 Å and all at 4.46 Å", "energy_meV_per_magnetic_atom": 4.7}, {"order": "spins opposed in 1/6 of the Co–Co pairs at 2.42 Å, half at 3.47 Å and 1/3 at 4.46 Å", "energy_meV_per_magnetic_atom": 179}, {"order": "spins opposed in all of the Co–Co pairs at 2.42 Å, all at 3.47 Å and none at 4.46 Å", "energy_meV_per_magnetic_atom": 194}]}, "ground_state": {"method": "r²SCAN", "program": "dft", "energy_above_hull_meV_per_atom": 90}, "notes_on_the_results": {"notes": ["By their coarse meshes of k-points, the list's energies can be several meV off.", "The polarisation is averaged over about 0.1 eV, and is negative since it favours the minority spin.", "This is the lowest state found from 11 collinear starts. The list's distances and energies, per Co, are from rougher runs with fewer k-points, on the structure relaxed from parallel spins. With the two compared states relaxed and with the full k-points, the best other state lies 5.4 meV per Co higher. The list leaves out further states, from +234 up."]}}